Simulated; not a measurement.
{"formula": "LaScO3", "space_group": "Pnma", "property": "point defect", "of": {"defect": "O vacancy", "site": ["O", "4c", 0.4679, 0.25, 0.598]}, "method": {"name": "HSE06 supercell at one k-point, with the atoms held where r²SCAN left them after a search in PBEsol, and corrected for its size", "program": "VASP 6.6.1, with our DFT code for the band gap and the permittivities, and pydefect 0.10.1 for the correction", "known_error": "Seven anion vacancies' levels were 0.5 eV from measured ones on average."}, "notes": ["The remaining notes are on the crystal's structure and ground state.", "The gap in r²SCAN is typically 20 to 30% too narrow, by our tests."], "caution": "Some of these results are doubtful; see the notes after them.", "values": {"host_band_gap_eV": 5.85, "stable_charges": [2, 1, 0], "further_charges_may_be_stable": true, "transition_levels": [{"charges": "+2/+1", "above_valence_band_eV": 3.22, "below_conduction_band_eV": 2.63}, {"charges": "+1/0", "above_valence_band_eV": 4.18, "below_conduction_band_eV": 1.67}]}, "structure": {"cell": {"a": 5.796, "b": 8.097, "c": 5.678}, "sites": [["La", "4c", 0.0438, 0.25, 0.4891], ["Sc", "4a", 0, 0, 0], ["O", "4c", 0.4679, 0.25, 0.598], ["O", "8d", 0.2042, 0.5522, 0.7043]], "relaxed_in": "r²SCAN", "starting_structure": "a measured one from the Crystallography Open Database"}, "ground_state": {"method": "r²SCAN", "program": "our DFT code", "energy_above_hull_meV_per_atom": 0, "magnetic_order": "none"}, "notes_on_the_results": {"notes": ["Charges from +2 to 0 were calculated, in a supercell of 80 atoms whose images lie 11.4 Å apart. There, at one mean-value k-point, away from Γ, VASP relaxed six defect structures with PBEsol, and then, with r²SCAN, the best at each charge that the defect held. A relaxation stops, often at its first step in the second functional, once it is predicted to gain under 4 meV more in the first or 8 meV in the second, and that gain is counted. One that runs out of steps may have up to 50 meV left. The size correction (after Kumagai and Oba) uses a static permittivity of 29 to 31 by axis. Of two sites it is on the one that is lowest at a charge of +2, by 0.07 eV in PBEsol. Its other charges were started only there, and on another site its levels may differ.", "VASP then ran HSE06 on three of the defect's structures and on the perfect cell, with the atoms held. Those are the states that were stable in r²SCAN or might become so, and the hybrid hasn't tested any other charge. The valence-band top is the perfect cell's highest level, moved by r²SCAN's step from its k-point to the true top, and the gap of 5.8 eV is HSE06's by our DFT code.", "As the Fermi level rises through the gap, the defect's charge goes from +2 to +1, then 0. (+2/+1) lies 3.22 eV above the valence-band top and 2.63 eV below the conduction-band bottom. (+1/0) lies 4.18 eV above the valence-band top and 1.67 eV below the conduction-band bottom. No negative state was found to be stable in the gap.", "Counting from the valence-band top, the study from r²SCAN's energies, in the same gap, has (+2/+1) at 3.19 eV; (+1/0) at 4.15 eV.", "At a charge of +2, its 2 nearest Sc (at first 2.11 Å away) move about 0.2 Å outwards, and its 2 nearest La (at first 2.39 to 2.53 Å away) move about 0.15 Å outwards. At a charge of +1, with one unpaired electron and 74% of the atoms' spin on two La and two Sc, its 2 nearest Sc (at first 2.11 Å away) move about 0.1 Å outwards, and its 2 nearest La (at first 2.39 to 2.53 Å away) move about 0.1 Å outwards. At a charge of 0, its 2 nearest Sc (at first 2.11 Å away) move by under 0.05 Å on average, and its 2 nearest La (at first 2.39 to 2.53 Å away) move about 0.05 Å outwards.", "Much of the conduction-band bottom lies on La, whose 4f levels r²SCAN misplaces, so the defect's levels are less sure than usual. No run was made at a negative charge, since the search stops where PBEsol shows no level of the defect's own for more electrons, so such a state isn't ruled out.", "HSE06 often makes so wide a gap too narrow, by a few tenths of an eV or, in the widest, by over 2 eV, so levels may lie further from one edge or both than is given, and one just inside the true gap may be missed."]}, "run_times": {"this_property": ["Our DFT code, r²SCAN single point (20 atoms, 36 k-points): 10 s on 4 vCPUs (AMD EPYC).", "Our DFT code, HSE06 single point with band energies (20 atoms, 24 k-points, bands at 4 k-points): 71 s on 16 vCPUs (AMD EPYC).", "Our DFT code, r²SCAN single point with band energies (20 atoms, 90 k-points, bands at 4 k-points): 12 s on 4 vCPUs (AMD EPYC).", "Our DFT code, r²SCAN DFPT Γ-point phonons, permittivity and Born charges with their ground state (20 atoms, 36 k-points, further k-points of its own for the field's response): 31 s on 16 vCPUs (AMD EPYC).", "pydefect, finite-size charge corrections, 8 runs: 2 to 3 s each on 4 vCPUs, summing to 19 s.", "Its runs, timed or not, include those on the perfect crystal, and the semilocal search for the defect's structures."]}}